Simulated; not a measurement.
{"formula": "Ag2In2GeSe6", "space_group": "Cc", "property": "Bader charges", "method": {"name": "r²SCAN+rVV10, with Bader's analysis of the density", "program": "our DFT code", "known_error": "In our tests on over 100 crystals, our DFT code's and VASP's mean charges of an element differed by 0.01 e in the median, and by about 0.3 e at most, in perchlorates, where our DFT code's match a calculation with all the electrons."}, "notes": ["Sites are numbered by element in the order of the structure's list, and are given only where an element's atoms differ by 0.05 e or more.", "A Bader charge is not an oxidation state: in a salt it's usually smaller, and in an alloy it also counts how the atoms share the space.", "Our own script averages the atoms' charges, and gives any maximum of the density on a bond between two like atoms of a non-metal or metalloid to those atoms.", "The remaining notes are on the crystal's structure and ground state.", "r²SCAN+rVV10 puts Cu's and Ag's filled d levels too high, so such a compound's gap is typically 0.6 to 1.1 eV too narrow, and can close."], "structure": {"cell": {"a": 12.758, "b": 7.512, "c": 12.707, "beta": 109.69}, "sites": [["Ag", "4a", 0, 0.0906, 0], ["Ag", "4a", 0.2044, 0.2883, 0.6659], ["In", "4a", 0.0231, 0.4051, 0.3102], ["In", "4a", 0.3406, 0.0632, 0.0084], ["Ge", "4a", 0.2747, 0.2364, 0.2502], ["Se", "4a", 0.0135, 0.2612, 0.4942], ["Se", "4a", 0.1953, 0.0082, 0.8072], ["Se", "4a", 0.1967, 0.2666, 0.0567], ["Se", "4a", 0.2305, 0.4863, 0.3374], ["Se", "4a", 0.3941, 0.2347, 0.6217], ["Se", "4a", 0.4674, 0.2455, 0.2949]], "relaxed_in": "r²SCAN+rVV10", "starting_structure": "a measured one from the Crystallography Open Database"}, "values": {"mean_charges_e": {"Ag": 0.37, "In": 1.14, "Ge": 1.05, "Se": -0.68}, "charges_of_unlike_sites_e": {"Se1": -0.71, "Se2": -0.68, "Se3": -0.65, "Se4": -0.64, "Se5": -0.69, "Se6": -0.68}, "mean_basin_volumes_Å3": {"Ag": 22.7, "In": 20.1, "Ge": 14.5, "Se": 31.1}}, "ground_state": {"method": "r²SCAN+rVV10", "program": "our DFT code", "energy_above_hull_meV_per_atom": 7, "magnetic_order": "none"}, "run_times": {"this_property": ["Our DFT code, r²SCAN+rVV10 single point with Bader charges (22 atoms, 75 k-points): 39 s on 16 vCPUs (AMD EPYC)."]}}